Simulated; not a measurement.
{"formula": "Ni2B", "space_group": "C2/m", "property": "relaxed structure and formation energy", "method": {"name": "r²SCAN", "program": "dft", "known_error": "On alloys and other crystals with few anions or none in our tests, it missed measured formation enthalpies by 0.05 eV per atom and volumes by 1.5% on average. Its competing phases and elements may have used one too. Put on one zero, their energies agreed within 0.13 meV per atom in nine of ten, but about one magnetic run in fifty ended in another state."}, "notes": ["A learned potential took the relaxation's first steps, and DFT finished it. No distortion of lower symmetry was looked for, except any that an order of spins or orbitals brings, so the crystal may be unstable against one.", "The hull is built from a list of measured and predicted phases of these elements, in the same method. Most of those were relaxed by a learned potential and then loosely by DFT, which in a few left the potential's cell as it was.", "In our tests the cohesive energies of 22 transition metals missed by 0.4 eV per atom on average, and a compound carries its elements' errors in proportion.", "The states at the Fermi level are averaged over about 0.1 eV.", "A label such as Ni1 counts that element's sites, in the structure's order.", "The formation energy is relative to ferromagnetic fcc Ni and α-rhombohedral B."], "values": {"formation_energy_eV_per_atom": -0.273, "energy_above_hull_meV_per_atom": 15, "cohesive_energy_eV_per_atom": 5.44, "band_gap_eV": 0.0, "states_at_fermi_level_per_eV_per_atom": 0.43, "unenhanced_sommerfeld_coefficient_mJ_per_K2_per_mol_of_atoms": 1.02, "density_g_per_cm3": 8.12, "volume_Å3_per_atom": 8.74, "magnetic_order": "none", "dimensions_of_bonding": 3, "is_polar": false, "nearest_neighbours_Å": {"B–B": 1.85, "Ni–B": 1.98}, "neighbours": {"Ni1": "5 B (2 at 2.13, 2 at 2.14 and 1 at 2.30 Å) and 9 Ni at 2.47 to 2.64 Å", "Ni2": "3 B (2 at 1.98 and 1 at 2.17 Å) and 9 Ni at 2.33 to 2.64 Å", "B": "1 B at 1.85 Å and 8 Ni at 1.98 to 2.30 Å"}, "lowest_mixture_of_other_formulas": [{"formula": "Ni5B2", "space_group": "C2/c", "share_of_atoms": 0.667, "formation_energy_eV_per_atom": -0.261, "structure_is_by_analogy": true}, {"formula": "Ni4B3", "space_group": "Pnma", "share_of_atoms": 0.333, "formation_energy_eV_per_atom": -0.283, "structure_is_from": "the Materials Project"}], "energy_above_that_mixture_meV_per_atom": -5}, "measured": ["Measured on Ni2B (I4/mcm): band gap 0 eV (metallic, no gap).", "Measured on Ni2B (I4/mcm): density 7.9 g/cm³ (298 K).", "Measured on Ni2B (CuAl2 type, I4/mcm): density 7.9 g/cm³.", "Measured on Ni2B (tetragonal, I4/mcm): formation enthalpy -63.8 kJ/mol (298 K).", "Measured on Ni2B (I4/mcm): volume 8.82 Å³/atom (diffraction)."], "structure": {"cell": {"a": 7.669, "b": 2.95, "c": 5.579, "beta": 123.84}, "sites": [["Ni", "4i", 0.0826, 0, 0.3631], ["Ni", "4i", 0.3212, 0, 0.9093], ["B", "4i", 0.3678, 0, 0.3298]], "relaxed_in": "r²SCAN", "before_relaxation": {"source": "a calculated one from the Alexandria database", "space_group": "C2/m", "cell": {"a": 7.751, "b": 2.982, "c": 5.631, "beta": 123.91}, "sites": [["Ni", "4i", 0.0826, 0, 0.3629], ["Ni", "4i", 0.3208, 0, 0.9091], ["B", "4i", 0.369, 0, 0.3309]]}}, "notes_on_the_results": {"notes": ["The crystal lies 15 meV per atom above another structure of this formula, a measured one (COD 1511265) in space group I4/mcm. That structure has a formation energy of −0.288 eV per atom and 8.5 Å³ per atom, and is listed with 6 atoms in its primitive cell. On its own mesh of k-points, that structure's gap is zero in r²SCAN.", "No lower state came from starting with parallel or opposed spins."]}, "run_times": {"relaxation_and_ground_state": ["The learned potential PET-OMat, first guess at the structure, which DFT may not use (6 atoms): 6 s on 4 vCPUs (AMD EPYC).", "r²SCAN single point, 8 runs (6 atoms): from 7 s (672 k-points, light settings) to 20 s (672 k-points, spin-polarised, light settings) on 4 vCPUs (AMD EPYC), summing to 1.9 min.", "r²SCAN single point, 4 runs (12 atoms, spin-polarised, light settings): from 9 s to 15 s (both of those: 336 k-points) on 16 vCPUs (AMD EPYC), summing to 44 s.", "r²SCAN relaxation, 2 runs (6 atoms, 6 steps): 8 s (756 k-points) and 13 s (1,728 k-points) on 16 vCPUs (AMD EPYC).", "r²SCAN single point with band energies (6 atoms, 882 k-points, bands at 1,130 k-points): 13 s on 16 vCPUs (AMD EPYC).", "Together these used 29 vCPU-minutes."]}}